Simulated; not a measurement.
{"formula": "C9H11ClCu2O10", "space_group": "Cmcm", "property": "magnetic ordering temperature, exchange couplings and magnons", "method": {"name": "r²SCAN+rVV10 fit to collinear orders' energies, with a classical Monte Carlo", "program": "The DFT code and UppASD 6.0.2", "known_error": "Our tests had too few crystals with such spins to give its error."}, "notes": ["These values belong to the calculated collinear order, which may well not be the real one, and another order would have others.", "The couplings are from the energies of collinear orders, with the relaxed crystal held. 14 runs were made, in cells of up to 132 atoms. The k-meshes have 8 to 16 points.", "This fit gave KCuF₃ five times its measured temperature, so with spins on Cu its temperatures may be far too high.", "The model leaves out anisotropy, which can hold a collinear order against a small gain.", "The Curie–Weiss temperature is much rougher than an ordering temperature, and can have the wrong sign where couplings compete.", "A coupling's neighbours are the number of such pairs that an atom of its first site has, on average.", "With the same couplings, quantum spins S would have mean-field and Curie–Weiss temperatures (S + 1)/S times as large as these classical ones.", "The remaining notes are on the crystal's structure and ground state.", "r²SCAN binds monovalent Cu in oxides too weakly against divalent Cu and the metal, by about 0.1 eV for each Cu atom in our test against measurement. So it makes Cu₂O unstable against CuO and Cu, though the real one is stable. r²SCAN binds monovalent Cu in halides too weakly against divalent Cu and the metal, by 0.3 to 0.5 eV for each Cu atom in our tests against measurement. So it makes the real CuCl, CuBr and CuI unstable, and halides with less Cu too stable.", "Without a U, the gap in r²SCAN+rVV10 of a compound with moments on an open d shell can be several times too narrow.", "r²SCAN+rVV10 can choose the wrong magnetic order, or give one to a crystal that really has none."], "caution": "Some of these results are doubtful; see the notes after them.", "structure": {"cell": {"a": 14.148, "b": 14.689, "c": 7.181}, "sites": [["Cu", "8g", 0.1532, 0.1103, 0.25], ["H", "4c", 0, 0.6213, 0.25], ["H", "8g", 0.1507, 0.367, 0.25], ["H", "16h", 0.0959, 0.0957, 0.578], ["H", "16h", 0.2021, 0.0743, 0.5836], ["C", "4c", 0, 0.2562, 0.25], ["C", "4c", 0, 0.3582, 0.25], ["C", "4c", 0, 0.5476, 0.25], ["C", "8g", 0.0853, 0.4054, 0.25], ["C", "8g", 0.0853, 0.5003, 0.25], ["C", "8g", 0.1741, 0.5542, 0.25], ["O", "8g", 0.08, 0.2191, 0.25], ["O", "8g", 0.1741, 0.6377, 0.25], ["O", "8g", 0.2544, 0.5083, 0.25], ["O", "16h", 0.1561, 0.1144, 0.5229], ["Cl", "4c", 0, -0.0168, 0.25]], "relaxed_in": "r²SCAN+rVV10", "starting_structure": "a measured one from the Crystallography Open Database"}, "values": {"neel_temperature_K": null, "mean_field_temperature_K": null, "curie_weiss_temperature_K": -10, "model_keeps_the_order": false, "magnon_bandwidth_meV": null, "mean_spins_with_what_they_induce_μB": {"Cu": 1.0}, "chief_couplings": [{"pair": "Cu–Cu", "distance_Å": 4.33, "neighbours": 1, "spins": "opposed", "J_meV": -2.22}, {"pair": "Cu–Cu", "distance_Å": 4.84, "neighbours": 2, "spins": "opposed", "J_meV": -0.14}, {"pair": "Cu–Cu", "distance_Å": 6.5, "neighbours": 2, "spins": "parallel", "J_meV": 0.14}, {"pair": "Cu–Cu", "distance_Å": 7.18, "neighbours": 2, "spins": "parallel", "J_meV": -0.21}, {"pair": "Cu–Cu", "distance_Å": 7.84, "neighbours": 2, "spins": "opposed", "J_meV": 0.0}]}, "ground_state": {"method": "r²SCAN+rVV10", "program": "dft", "energy_above_hull_meV_per_atom": 138, "magnetic_order": "antiferromagnetic"}, "notes_on_the_results": {"notes": ["They are fitted to E = −Σ J e·e over pairs of unit vectors, so a positive J favours parallel spins. There are 7 couplings, out to 8.4 Å, which take in those of longer bonds. Of the couplings, 2 are too small to tell from none, and taken as none. The fit misses the energies by 0.01 meV per spin, where those energies span 2.6 meV per spin. One of the orders lies 0.14 meV per spin below the calculated order.", "All of one atom's couplings add up to: Cu +2.35 meV. In such a sum each counts as positive where it favours this order. In the model, parallel spins lie 2.5 meV per spin above this order, with the structure held.", "Cooled in UppASD, the model ends in a spiral or canted state, 0.19 meV per spin below this order. That gain is 13.9% of the cooled state's energy. In that state the Cu–Cu pairs at 6.50 Å that are parallel in this order have a mean cosine of +0.34, and the Cu–Cu pairs at 7.18 Å that are parallel in this order have a mean cosine of −0.77.", "In a classical Monte Carlo (UppASD) the cooled state orders at 0.66 K, against 11 K in mean field. Since that state isn't the collinear order that was calculated, neither of its temperatures is given as a value. Its couplings of over a twentieth of the strongest join the spins only into chains. The Monte Carlo's figure then rests on what little holds the order together, and on the shape of the sample that was simulated, so it isn't given as a value. Whether and where the real crystal orders would also depend on quantum fluctuations and on the anisotropy, which is left out.", "The remaining notes are on the crystal's structure and ground state.", "The crystal's relaxation moved far from the starting structure."]}, "run_times": {"this_property": ["r²SCAN+rVV10 single point, 14 runs (spin-polarised): from 23 s (66 atoms, 16 k-points) to 43 s (132 atoms, 8 k-points) on 16 vCPUs (AMD EPYC), summing to 7.6 min.", "UppASD, classical Heisenberg Monte Carlo temperature scan with the model's ground state (4 spins and 18 couplings per cell, supercells of some thousands of spins): 39 s on 16 vCPUs (AMD EPYC).", "Together these used 2.2 vCPU-hours."]}}